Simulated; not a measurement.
{"formula": "Bi2O3", "space_group": "P2_1/c", "property": "point defect", "of": {"defect": "interstitial H"}, "method": {"name": "r²SCAN supercell at one k-point, searched from several starting structures in PBEsol, corrected for its size, and set against HSE06's band edges", "program": "VASP 6.6.1, with our DFT code for the band edges and the permittivity, and pydefect 0.10.1 for the correction", "known_error": "Hydrogen's levels were 0.07 eV from measured ones on average in eight semiconductors, though in wide gaps it came out deep where a shallow state is also seen; formation energies were 0.5 eV off for Schottky and Frenkel pairs, nearly all in halides, and a like calculation of neutral oxygen vacancies was 0.8 eV off."}, "notes": ["Charges from +1 to −1 were calculated, in a supercell of 80 atoms whose images lie 11.9 Å apart. There, at one mean-value k-point, away from Γ, VASP relaxed 13 defect structures with PBEsol, and then, with r²SCAN, the best at each charge that the defect held. A relaxation stops, often at its first step in the second functional, once it is predicted to gain under 4 meV more in the first or 8 meV in the second, and that gain is counted. One that runs out of steps may have up to 50 meV left. The size correction (after Kumagai and Oba) uses a static permittivity of 22 to 86 by axis.", "Only its likeliest places were calculated, so a lower one may have been missed. Only the nearest neighbours are listed, so longer bonds may be left out. In such a compound of Bi, HSE06's gap may be too wide as well as too narrow, and the levels' depths err with it. The edges' error also passes into the formation energies of charged states, and of those with a shallow or localised carrier.", "The remaining notes are on the crystal's structure and ground state.", "With spin–orbit coupling a gap in r²SCAN is usually too narrow, so it needn't be nearer the real one than the gap without."], "caution": "The crystal's structure or ground state is in some doubt; see the notes after the results.", "values": {"host_band_gap_eV": 3.34, "stable_charges": [1, -1], "transition_levels": [{"charges": "+1/-1", "above_valence_band_eV": 2.46, "below_conduction_band_eV": 0.88}], "formation_energy_with_fermi_level_at_valence_band_top_eV": {"+1": -1.25, "-1": 3.67}, "formation_energy_with_fermi_level_in_mid_gap_eV": 0.42, "growth_for_these_energies": {"favours_the_defect": "most", "chemical_potentials_from_elements_at_0_K_eV": {"H": -0.71}, "in_equilibrium_with": ["H₂ gas at 1000 K and 1 bar"]}}, "structure": {"cell": {"a": 9.309, "b": 7.342, "c": 10.114, "beta": 102.54}, "sites": [["Bi", "4e", 0.073, 0.1275, 0.1643], ["Bi", "4e", 0.2103, 0.5943, 0.0732], ["Bi", "4e", 0.2909, 0.1152, 0.9335], ["Bi", "4e", 0.4149, 0.5958, 0.8189], ["O", "4e", 0.0712, 0.1324, 0.825], ["O", "4e", 0.2163, 0.5614, 0.5748], ["O", "4e", 0.2217, 0.0466, 0.3434], ["O", "4e", 0.2683, 0.1966, 0.6136], ["O", "4e", 0.3068, 0.6419, 0.2838], ["O", "4e", 0.4187, 0.6481, 0.0304]], "relaxed_in": "r²SCAN", "starting_structure": "a calculated one from the Materials Project"}, "ground_state": {"method": "r²SCAN", "program": "our DFT code", "energy_above_hull_meV_per_atom": 10, "magnetic_order": "none"}, "notes_on_the_results": {"notes": ["Aligned by the mean electrostatic potential, HSE06's valence-band top lies 0.45 eV below r²SCAN's, and its conduction-band bottom 0.18 eV above r²SCAN's, whose gap is 2.71 eV with the supercell's settings. These values leave out spin–orbit coupling, which narrows the ground state's gap by 0.24 eV. Unless it is said below, a deep level stays put while those edges move, so its depth changes by that edge's shift.", "The level (+1/−1) takes more than one electron at once (negative U), and there the charge 0 lies 0.23 eV higher with its electron self-trapped (and its self-interaction taken out).", "At a charge of +1, it has 1 O at 0.97 Å. At a charge of −1, it has 2 Bi at 1.92 to 2.34 Å.", "The following capture's numbers are only for information, and aren't settled, since one of its two states is never stable. At a charge of 0 the defect can capture a hole from the valence-band top, which frees 2.69 eV. The atoms then move, by 7.3 amu^½ Å in mass-weighted distance, and give 1.16 eV to phonons, so the emission peaks at 1.53 eV. Of that relaxation, 0.24 eV is the correction for the cell's size, mostly for the ions' polarisation beyond it. The motion and its forces are only those within the cell. By the forces that set off that motion, the phonons' mean energy is 33 meV, and so the Huang–Rhys factor is 35. That makes the band 0.46 eV wide at half its height in the cold, and 0.61 eV at 300 K. The two states' parabolas cross 0.51 eV up, which is the classical barrier to capture without light. Any error in HSE06's gap passes into these energies. This capture is at the level (+1/0), 2.69 eV above the valence-band top and 0.65 eV below the conduction-band bottom. That isn't among the levels above, since the state at a charge of 0 misses being stable by 0.23 eV where it comes nearest. In that state the electron traps itself. 54% of its orbital is on one Bi, with 7% on another Bi and 7% on one O nearby. The first Bi's 5 bonds to O, of 2.17 to 2.62 Å, change by between −0.07 and +0.56 Å. The Bi moves 0.36 Å relative to those neighbours.", "With the Fermi level at the valence-band top, the formation energy is 1.44 eV at a charge of 0. By these runs that charge is never stable.", "H₂ is taken as no richer than at 1000 K and 1 bar, and all else is at 0 K. Steam and hydrogen's other gaseous compounds are counted only as solids at 0 K, so in a crystal that hydrogen reduces easily the true formation energy is higher. With the Fermi level less than 1.25 eV above the valence-band top its energy is below zero, so it would form until it had pushed the Fermi level back.", "The remaining notes are on the crystal's structure and ground state.", "The crystal lies 10 meV per atom above another structure of this formula, a measured one (COD 1526458) in space group P2_1/c too but with its atoms arranged differently.", "The ground state's band edges weren't searched for again with spin–orbit coupling, so its gap with that may be too wide.", "Without spin–orbit coupling, a wide gap in r²SCAN of an oxide of Bi is typically within about 10% of the measured edge of absorption."]}, "run_times": {"this_property": ["Our DFT code, r²SCAN single point, 2 runs (40 atoms): 8 s (18 k-points) and 15 s (60 k-points) on 16 vCPUs (AMD EPYC).", "Our DFT code, HSE06 single point with band energies (40 atoms, 18 k-points, bands at 3 k-points): 5.5 min on 32 vCPUs (AMD EPYC).", "Our DFT code, r²SCAN single point with band energies (40 atoms, 36 k-points, bands at 4 k-points): 13 s on 16 vCPUs (AMD EPYC).", "Our DFT code, r²SCAN DFPT Γ-point phonons, permittivity and Born charges with their ground state (40 atoms, 24 k-points, further k-points of its own for the field's response): 4.1 min on 16 vCPUs (AMD EPYC).", "Our DFT code, r²SCAN DFPT Γ-point phonons with their ground state (40 atoms, 90 k-points): 15 min on 16 vCPUs (AMD EPYC).", "pydefect, finite-size charge corrections, 21 runs: 2 to 3 s each on 4 vCPUs (AMD EPYC), summing to 50 s.", "Its runs, timed or not, include those on the perfect crystal, and any on an element, but not those behind its hull of competing phases."]}}